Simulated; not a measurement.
{"formula": "C9H10O4", "space_group": "P1", "property": "spin–orbit splittings at the band edges", "method": {"name": "r²SCAN with spin–orbit coupling", "program": "dft", "known_error": "In our tests on 11 semiconductors with no atom heavier than tellurium, r²SCAN's split-off energies were typically 5% under the measured ones (in Carrier and Wei, arXiv:cond-mat/0403409), while its gaps are usually too narrow, and its spin splittings have had only one test against measurement (Sakano et al., arXiv:1205.3005)."}, "notes": ["The bands, and so the gap, were made self-consistent with spin–orbit coupling, with no atom moved.", "Coordinates of k are in the reciprocal axes of the conventional cell.", "The remaining notes are on the crystal's structure and ground state.", "In a crystal of molecules, the gap in r²SCAN+rVV10 was typically 35 to 45% narrower than by G₀W₀ in our tests."], "values": {"r²SCAN_gap_without_the_coupling_eV": 3.28, "r²SCAN_gap_with_the_coupling_eV": 3.28, "valence_top_at": "zone-boundary point k = (0.5, 0, 0.5)", "conduction_bottom_at": "zone-boundary point k = (0, 0.5, 0.5)", "valence_spin_splitting_meV": 0, "valence_spin_splitting_coefficient_α_eV_Å": "under 0.05", "conduction_spin_splitting_meV": 0, "conduction_spin_splitting_coefficient_α_eV_Å": "under 0.05"}, "structure": {"cell": {"a": 4.242, "b": 5.537, "c": 8.645, "alpha": 80.73, "beta": 79.02, "gamma": 84.37}, "sites": [["C", "1a", 0, 0, 0], ["C", "1a", 0.0336, 0.2021, 0.222], ["C", "1a", 0.1836, 0.7964, 0.0626], ["C", "1a", 0.2179, -0.0003, 0.2849], ["C", "1a", 0.2884, 0.7953, 0.2044], ["C", "1a", 0.3471, 0.0117, 0.4285], ["C", "1a", 0.6198, 0.7966, 0.6275], ["C", "1a", 0.7821, 0.547, 0.6664], ["C", "1a", 0.9226, 0.2027, 0.0817], ["H", "1a", 0.2402, 0.641, -0.0022], ["H", "1a", 0.4293, 0.6374, 0.2532], ["H", "1a", 0.4348, 0.8451, 0.7259], ["H", "1a", 0.4767, 0.3076, 0.6497], ["H", "1a", 0.7965, 0.9349, 0.5981], ["H", "1a", 0.7666, 0.1363, 0.8273], ["H", "1a", 0.7746, 0.358, 0.0346], ["H", "1a", 0.9395, 0.4918, 0.5605], ["H", "1a", 0.9313, 0.5573, 0.7547], ["H", "1a", 0.9771, 0.3589, 0.2854], ["O", "1a", 0.3443, 0.1998, 0.487], ["O", "1a", 0.472, 0.7947, 0.4907], ["O", "1a", 0.5579, 0.3647, 0.7353], ["O", "1a", 0.9058, 0.9895, 0.8623]], "relaxed_in": "r²SCAN+rVV10", "starting_structure": "a measured one from the Crystallography Open Database"}, "ground_state": {"method": "r²SCAN+rVV10", "program": "dft", "energy_above_hull_meV_per_atom": 188, "magnetic_order": "none"}, "notes_on_the_results": {"notes": ["Without the coupling, neither edge is a threefold level that lies clear of the other bands, so no split-off energy is given.", "Spins at the valence edge: the band's two branches lie within 1 meV of each other. Near the zone-boundary point k = (0.5, 0, 0.5) they have no splitting that is linear in k, or one with a coefficient under 0.05 eV Å.", "Spins at the conduction edge: the band's two branches lie within 1 meV of each other. Near the zone-boundary point k = (0, 0.5, 0.5) they have no splitting that is linear in k, or one with a coefficient under 0.05 eV Å.", "The remaining notes are on the crystal's structure and ground state.", "Its volume ends 7% smaller than in the measured structure from which it began. The calculation leaves out thermal and zero-point expansion."]}, "run_times": {"this_property": ["r²SCAN single point (23 atoms, 60 k-points): 13 s on 4 vCPUs (AMD EPYC).", "r²SCAN single point (23 atoms, 216 k-points): 12 s on 16 vCPUs (AMD EPYC).", "r²SCAN single point with band energies, 3 runs (23 atoms, 60 k-points): from 6 s (bands at 15 k-points) to 14 s (bands at 67 k-points) on 16 vCPUs (AMD EPYC), summing to 34 s.", "r²SCAN+SOC single point with band energies (23 atoms, 60 k-points, with a search for the band edges over many further k-points): 28 s on 16 vCPUs (AMD EPYC).", "Together these used 21 vCPU-minutes."]}}